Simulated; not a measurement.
{"title": "The residual resistivity of NiSi2 (fluorite) with C on sites of Si, 2.9 for each 100 of all its sites, which is 4% of its Si sites", "composition, at.%": {"Ni": 33.3, "Si": 63.8, "C": 2.9}, "the perfect crystal": "NiSi2 (fluorite), Fm-3m (225)", "series": ["The residual resistivity of NiSi2 (fluorite) with C on sites of Si", "The residual resistivity of NiSi2 (fluorite) with defects, about 3 for each 100 of all the crystal's sites", "The residual resistivity of silicides with C on sites of Si, about 3 for each 100 of all the crystal's sites"], "method": "The Kubo–Greenwood formula, summed by our own script on the levels and velocities of plane-wave PAW DFT in VASP 6.6.1, in r²SCAN, PBEsol and LDA, all on structures that PBEsol relaxed at 520 eV on 2×2×2 k-points. Each method has one self-consistent run on each cell, on 8 other inequivalent k-points, at 400 eV, with a Gaussian smearing of 0.1 eV and the PBE PAW datasets C, Si and Ni. These cells have no spin, since PBEsol, begun with parallel moments, had kept none over 0.15 μB by the end of its relaxation, though its iterations can lose weak ones. A periodic cell conducts perfectly by itself, so each one's conductivity, as a mean over directions, was summed with an added scattering rate η of 0.1 to 0.5 eV (a Lorentzian's half width), and fitted to 1/(ρ + aη) + cη. The result is the cells' mean ρ, and the extrapolation is our own. The atoms are at rest, so it leaves out phonons, as well as grain boundaries, surfaces, spin–orbit coupling and localisation beyond the cell.", "structures found by": "Three supercells of different shapes each had 69 Ni and 138 Si sites. In each, 6 random Si atoms were replaced by C. Each cell was shaken and relaxed on the learned potential PET-MAD, and PBEsol then relaxed its atoms and its cell. The disorder is frozen in, and wasn't annealed. We didn't calculate whether the crystal would hold so much, or would hold it in this form, so a real film may instead have other defects, clusters or a second phase.", "our tests": "We compared about 680 of our results with about 3 defects for each 100 sites, in PBEsol, with the dilute limit by another method and program, which they needn't match exactly. In hosts with ample carriers, about 530 defects with no spin gave a median of 0.99 times that limit, with four fifths between 0.78 and 1.22 times, and all between 0.3 and 2.5. Another 70 weak scatterers, whose limit is under 5 µΩ·cm, gave 0.8 to 2.3 times, and 34 that were run with spin 0.2 to 1.9. In semimetals and other hosts with few carriers, 46 gave 0.1 to 3.3 times. That leaves out the cases that we call unresolved and ten whose guests lay in another place, and no larger amount was compared. The functionals share these errors, so their spread is no bound on them.", "lab check": "This method narrowly passed its lab check on crystals. r²SCAN (or PBEsol, for three with moments) was off by a factor of 1.32 on average, where our limit for passing is 1.35, against the measured residual resistivities of 21 crystals with 2 to 26% of vacancies or solutes. It gave 0.6 to 1.3 times the measured value, but 3.5 times for one nitride whose perfect crystal is unstable. It put in the right order all ten pairs that differ only in amount, and whose measured values differ by over 20%. None had interstitials or exchanged atoms, and none was of NiAl, TiN, Ru, Mo, Rh or Ir.", "doubts": ["Some of these results are doubtful; see the notes after them."], "results": {"r²SCAN": {"the residual resistivity, in µΩ·cm": 22.2, "the same from each cell alone, µΩ·cm": [17.0, 21.4, 28.1], "the same from η of 0.2 to 0.6 eV, µΩ·cm": 28.0, "the same for the perfect crystal, which should give zero, µΩ·cm": 1.5, "states at the Fermi level, per eV and atom": 0.24, "the perfect crystal's states there": 0.26}, "PBEsol": {"the residual resistivity, in µΩ·cm": 21.4, "the same from each cell alone, µΩ·cm": [16.2, 18.5, 29.3], "the same from η of 0.2 to 0.6 eV, µΩ·cm": 25.8, "the same for the perfect crystal, which should give zero, µΩ·cm": 0.9, "states at the Fermi level, per eV and atom": 0.27, "the perfect crystal's states there": 0.3}, "LDA": {"the residual resistivity, in µΩ·cm": 20.6, "the same from each cell alone, µΩ·cm": [16.5, 17.4, 27.9], "the same from η of 0.2 to 0.6 eV, µΩ·cm": 24.5, "the same for the perfect crystal, which should give zero, µΩ·cm": 0.8, "states at the Fermi level, per eV and atom": 0.28, "the perfect crystal's states there": 0.31}}, "the methods' range, as % of their mean": 7, "the resistivity over the number of defects for each 100 of all the sites, µΩ·cm": {"r²SCAN": 7.7, "PBEsol": 7.4, "LDA": 7.1}, "each element's rough share of the states at the Fermi level within the atoms' spheres, in r²SCAN, %": {"Ni": 66, "Si": 32, "C": 3}, "the relaxed cells, in PBEsol": {"density, g/cm³": 4.89, "the perfect crystal's density, g/cm³": 4.87, "swelling over the perfect crystal with as many sites, % by volume (unsure by 0.5 points or more)": -1.7, "the largest principal strain of any cell against the perfect crystal, at equal volumes, % (unsure by up to 2 points)": 0.6, "rms move of the atoms from their sites, Å": 0.05, "shortest and typical distance from an atom of the first element to the nearest of the second, Å": {"C–C": [2.82, 3.59], "C–Ni": [2.16, 2.22], "C–Si": [2.48, 2.57], "Ni–Ni": [3.29, 3.76], "Ni–Si": [2.24, 2.31], "Si–Si": [2.59, 2.65]}}, "the first cell": {"vectors, Å": [[5.322, -7.997, 8.012], [-10.748, -8.092, -2.698], [8.013, -8.043, -10.749]], "atoms, Å": [["C", 1.23, -14.77, -9.4], ["C", 9.35, -12.02, -1.36], ["C", 1.22, -12.11, 1.43], ["C", 1.27, -12.05, -1.46], ["C", -1.37, -12.06, 3.97], ["C", 4.09, -14.81, -9.43], ["Si", 3.97, -12.07, -6.74], ["Si", 3.95, -12.12, -9.4], ["Si", 6.67, -9.38, -6.72], ["Si", 6.65, -9.39, -9.43], ["Si", -1.32, -14.77, -9.43], ["Si", 1.33, -17.37, -6.84], ["Si", 3.96, -14.74, -4.08], ["Si", 3.95, -14.74, -6.81], ["Si", 6.66, -12.06, -4.03], ["Si", 6.64, -12.08, -6.76], ["Si", -1.38, -17.46, -6.74], ["Si", -1.39, -17.44, -9.45], ["Si", 1.32, -14.74, -6.83], ["Si", 3.96, -17.41, -4.08], ["Si", 6.65, -14.71, -1.39], ["Si", 6.62, -14.73, -4.08], ["Si", 9.34, -12.03, -4.05], ["Si", 1.28, -17.42, -4.08], ["Si", 6.6, -17.39, -1.4], ["Si", 4.01, -6.69, -6.73], ["Si", 9.31, -14.67, -1.41], ["Si", 1.27, -20.1, -1.42], ["Si", 1.22, -20.09, -4.11], ["Si", 3.96, -17.41, -1.4], ["Si", -1.38, -12.1, -9.43], ["Si", 1.29, -9.37, -6.73], ["Si", -1.38, -14.76, -6.76], ["Si", 1.3, -12.06, -3.99], ["Si", 1.29, -12.08, -6.75], ["Si", 3.98, -9.4, -4.04], ["Si", 3.98, -9.38, -6.74], ["Si", -4.06, -14.79, -6.74], ["Si", -4.05, -14.78, -9.44], ["Si", -1.37, -12.1, -6.75], ["Si", 1.28, -14.74, -4.08], ["Si", 3.93, -12.03, -1.35], ["Si", 3.95, -12.06, -4.06], ["Si", 6.69, -9.37, -1.37], ["Si", 6.68, -9.39, -4.05], ["Si", -1.36, -14.76, -4.07], ["Si", 1.25, -17.41, -1.41], ["Si", 3.88, -14.64, 1.26], ["Si", 3.87, -14.65, -1.36], ["Si", 6.65, -12.03, 1.3], ["Si", 6.67, -12.04, -1.39], ["Si", -1.4, -17.44, -1.39], ["Si", -1.39, -17.47, -4.1], ["Si", 1.27, -14.68, -1.36], ["Si", 6.64, -14.69, 1.27], ["Si", -6.73, -12.11, -6.75], ["Si", 9.32, -12.02, 1.22], ["Si", -4.05, -9.4, -6.73], ["Si", -4.06, -12.09, -6.75], ["Si", -1.38, -9.38, -4.05], ["Si", -1.39, -9.38, -6.74], ["Si", 1.31, -6.71, -4.04], ["Si", -1.38, -12.08, -4.06], ["Si", 1.32, -9.46, -1.34], ["Si", 1.3, -9.4, -4.06], ["Si", 4.0, -6.69, -1.36], ["Si", 4.0, -6.7, -4.06], ["Si", -4.04, -12.09, -4.04], ["Si", -1.39, -14.74, -1.39], ["Si", 3.96, -9.39, 1.32], ["Si", 3.97, -9.38, -1.37], ["Si", -4.07, -14.77, -1.37], ["Si", -4.07, -14.77, -4.08], ["Si", -1.31, -12.09, -1.34], ["Si", 1.23, -14.62, 1.3], ["Si", 3.93, -12.05, 3.99], ["Si", 3.91, -12.02, 1.28], ["Si", 6.66, -9.35, 4.0], ["Si", 6.66, -9.34, 1.29], ["Si", -1.39, -14.73, 1.32], ["Si", 1.3, -4.03, -4.05], ["Si", -6.72, -9.4, -4.03], ["Si", -1.41, -17.42, 1.28], ["Si", -4.06, -6.71, -4.01], ["Si", -4.04, -9.4, -4.05], ["Si", -1.36, -6.73, -1.34], ["Si", -1.38, -6.72, -4.03], ["Si", 1.32, -4.02, -1.34], ["Si", -4.04, -12.08, -1.38], ["Si", -1.3, -9.47, 1.3], ["Si", -1.31, -9.46, -1.32], ["Si", 1.3, -6.72, 1.34], ["Si", 1.3, -6.71, -1.36], ["Si", -6.73, -12.09, -1.36], ["Si", -6.75, -12.09, -4.06], ["Si", -4.03, -9.41, -1.35], ["Si", -1.34, -12.08, 1.33], ["Si", 1.27, -9.42, 4.01], ["Si", 1.31, -9.43, 1.29], ["Si", 3.99, -6.68, 4.02], ["Si", 3.98, -6.68, 1.31], ["Si", -4.04, -12.07, 1.33], ["Si", -1.39, -14.68, 3.99], ["Si", -4.09, -4.13, -1.28], ["Si", 1.23, -12.06, 3.93], ["Si", 3.97, -9.35, 6.69], ["Si", 3.94, -9.38, 3.97], ["Si", -4.05, -14.72, 4.0], ["Si", -4.09, -14.75, 1.3], ["Si", -9.42, -9.42, -4.05], ["Si", -6.69, -6.73, -1.3], ["Si", -6.72, -9.4, -1.35], ["Si", -4.04, -6.77, -1.27], ["Si", 6.65, -12.08, -9.41], ["Si", -1.38, -4.04, -1.35], ["Si", -9.4, -9.4, -1.34], ["Si", -4.03, -9.37, 1.3], ["Si", 6.64, -14.77, -6.76], ["Si", -1.45, -6.73, 1.32], ["Si", 9.34, -12.04, -6.71], ["Si", 1.32, -4.01, 1.33], ["Si", 1.32, -17.37, -9.45], ["Si", -4.01, -12.06, 3.98], ["Si", 6.63, -17.44, -4.09], ["Si", -1.38, -9.46, 4.0], ["Si", 9.32, -14.72, -4.05], ["Si", 1.29, -6.7, 3.99], ["Si", 1.28, -20.1, -6.75], ["Si", -6.74, -12.07, 1.31], ["Si", 3.96, -17.39, -6.83], ["Si", 6.66, -20.17, -4.02], ["Si", 3.98, -9.39, -9.41], ["Si", 9.27, -17.44, -4.1], ["Si", 12.0, -14.68, -1.39], ["Si", 11.97, -14.7, -4.07], ["Si", 3.95, -20.08, -4.11], ["Si", -1.36, -14.76, -12.12], ["Si", 1.33, -12.15, -9.4], ["Ni", -0.04, -16.09, -10.77], ["Ni", 2.65, -13.62, -10.57], ["Ni", 5.29, -10.75, -10.75], ["Ni", -0.04, -18.76, -8.11], ["Ni", 2.66, -15.96, -8.25], ["Ni", 5.3, -13.42, -8.1], ["Ni", 8.0, -10.72, -8.08], ["Ni", 2.62, -18.73, -5.46], ["Ni", 5.29, -16.08, -5.43], ["Ni", 7.98, -13.39, -5.41], ["Ni", 5.3, -18.77, -2.73], ["Ni", 7.96, -16.07, -2.75], ["Ni", 10.65, -13.35, -2.72], ["Ni", -2.71, -13.43, -10.78], ["Ni", -2.73, -16.12, -8.09], ["Ni", -0.04, -13.43, -8.1], ["Ni", 2.63, -10.71, -8.07], ["Ni", 5.33, -8.04, -8.07], ["Ni", -0.03, -16.09, -5.44], ["Ni", 2.62, -13.4, -5.4], ["Ni", 5.32, -10.73, -5.4], ["Ni", -0.07, -18.77, -2.75], ["Ni", 2.61, -16.06, -2.72], ["Ni", 5.28, -13.39, -2.71], ["Ni", 8.02, -10.72, -2.71], ["Ni", 5.26, -16.01, -0.06], ["Ni", 7.99, -13.36, -0.07], ["Ni", -5.39, -13.45, -8.09], ["Ni", -2.72, -10.75, -8.08], ["Ni", -2.72, -13.43, -5.4], ["Ni", -0.05, -10.74, -5.4], ["Ni", 2.65, -8.04, -5.39], ["Ni", -2.72, -16.09, -2.74], ["Ni", -0.04, -13.4, -2.72], ["Ni", 2.63, -10.73, -2.71], ["Ni", 5.33, -8.05, -2.71], ["Ni", -0.06, -16.07, -0.04], ["Ni", 2.45, -13.21, -0.04], ["Ni", 5.33, -10.7, -0.04], ["Ni", 5.28, -13.38, 2.63], ["Ni", 7.99, -10.69, 2.64], ["Ni", -5.39, -10.76, -5.39], ["Ni", -2.73, -8.02, -5.4], ["Ni", -5.41, -13.43, -2.72], ["Ni", -2.69, -10.73, -2.7], ["Ni", -0.03, -8.08, -2.69], ["Ni", 2.66, -5.35, -2.7], ["Ni", -2.74, -13.42, -0.03], ["Ni", 0.11, -10.9, -0.01], ["Ni", 2.65, -8.02, -0.02], ["Ni", -2.74, -16.08, 2.64], ["Ni", -0.08, -13.36, 2.67], ["Ni", 2.6, -10.74, 2.64], ["Ni", 5.31, -8.02, 2.65], ["Ni", 5.3, -10.69, 5.33], ["Ni", -8.08, -10.75, -2.7], ["Ni", -5.38, -8.07, -2.7], ["Ni", -2.72, -5.39, -2.66], ["Ni", -5.39, -10.76, -0.02], ["Ni", -2.66, -8.11, -0.02], ["Ni", -0.03, -5.37, 0.0], ["Ni", -5.42, -13.41, 2.66], ["Ni", -2.69, -10.74, 2.64], ["Ni", -0.04, -8.07, 2.65], ["Ni", 2.65, -5.34, 2.68], ["Ni", -2.69, -13.37, 5.32], ["Ni", -0.08, -10.8, 5.34], ["Ni", 2.62, -8.03, 5.34], ["Ni", 2.59, -24.12, -5.43]]}, "notes_on_the_results": {"doubts": ["In PBEsol and LDA the cells differ so much that the value is over 15% unsure.", "In r²SCAN and PBEsol a higher range of η moves the value by over 20%."]}, "run_times": ["relaxations with the learned potential PET-MAD, and not DFT, 4 runs (207 atoms): 37 to 50 s each on 4 vCPUs (AMD EPYC).", "PBEsol test for moments, in VASP, 4 runs (207 atoms): 838 to 1,902 s each on 32 vCPUs (AMD EPYC, Intel Xeon).", "PBEsol relaxation, in VASP, 4 runs (207 atoms): 617 to 2,832 s each on 32 vCPUs (AMD EPYC, Intel Xeon).", "r²SCAN single point with optical matrix elements, in VASP, 6 runs (207 atoms): 1,464 to 3,703 s each on 32 vCPUs (AMD EPYC, Intel Xeon).", "PBEsol single point with optical matrix elements, in VASP, 6 runs (207 atoms): 966 to 1,673 s each on 32 vCPUs (AMD EPYC, Intel Xeon).", "LDA single point with optical matrix elements, in VASP, 6 runs (207 atoms): 966 to 2,823 s each on 32 vCPUs (AMD EPYC, Intel Xeon)."]}